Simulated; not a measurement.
{"formula": "Mg14CoGa", "space_group": "Amm2", "property": "electric field gradients and quadrupole couplings", "method": {"name": "r²SCAN", "program": "dft", "known_error": "In our tests on 74 crystals, none a known magnet or with a U, 83 quadrupole couplings lay typically 10% from the measured ones, but small ones can be far off, and in four salts with nearly degenerate d orbitals Fe's Mössbauer splittings were mostly 1.6 to 3 times too large."}, "notes": ["The gradients are for atoms at rest. Vzz is the tensor's principal value of largest size. A coupling is the size of eQVzz/h, for the isotope's tabulated quadrupole moment Q (Stone, IAEA, INDC(NDS)-0833, 2021). A site's number counts its element's sites in the structure's order.", "The gradients are those of the magnetic state, whose order, uneven filling of the orbitals or slight distortion can give a site a gradient or an asymmetry that the structure's symmetry forbids. Where it makes a site's atoms differ, the largest is given. An NQR line leaves out the hyperfine field of that order, which would split it.", "The remaining notes are on the crystal's structure and ground state.", "r²SCAN puts the magnetic metals Cr, Fe and Co too low in energy beside many of their compounds, so one that has been made can seem unstable, most of all where that element is among its competing phases.", "r²SCAN can give a metal moments that are too large, or that the real one lacks, and can choose the wrong order."], "caution": "Some of these results are doubtful; see the notes after them.", "structure": {"cell": {"a": 9.909, "b": 6.307, "c": 10.736}, "sites": [["Mg", "2a", 0, 0, 0], ["Mg", "2a", 0, 0, 0.4997], ["Mg", "4c", 0.2504, 0, 0.6697], ["Mg", "4c", 0.2558, 0, 0.1675], ["Mg", "4d", 0, 0.2489, 0.2539], ["Mg", "4e", 0.5, 0.2488, 0.2376], ["Mg", "8f", 0.2732, 0.245, 0.9245], ["Co", "2b", 0.5, 0, 0.0083], ["Ga", "2b", 0.5, 0, 0.5029]], "relaxed_in": "r²SCAN", "starting_structure": "a calculated one from the Alexandria database"}, "values": {"sites": {"Mg1": {"Vzz_1e21_V_per_m2": -0.24, "asymmetry": 0.63, "isotope": "25Mg", "quadrupole_coupling_size_MHz": 1.17, "highest_NQR_line_MHz": 0.33}, "Mg2": {"Vzz_1e21_V_per_m2": 0.1, "asymmetry": 0.74, "isotope": "25Mg", "quadrupole_coupling_size_MHz": 0.485, "highest_NQR_line_MHz": 0.134}, "Mg3": {"Vzz_1e21_V_per_m2": 0.25, "asymmetry": 0.07, "isotope": "25Mg", "quadrupole_coupling_size_MHz": 1.22, "highest_NQR_line_MHz": 0.364}, "Mg4": {"Vzz_1e21_V_per_m2": -0.31, "asymmetry": 0.32, "isotope": "25Mg", "quadrupole_coupling_size_MHz": 1.48, "highest_NQR_line_MHz": 0.435}, "Mg5": {"Vzz_1e21_V_per_m2": -0.19, "asymmetry": 0.93, "isotope": "25Mg", "quadrupole_coupling_size_MHz": 0.906, "highest_NQR_line_MHz": 0.242}, "Mg6": {"Vzz_1e21_V_per_m2": 0.55, "asymmetry": 0.59, "isotope": "25Mg", "quadrupole_coupling_size_MHz": 2.65, "highest_NQR_line_MHz": 0.751}, "Mg7": {"Vzz_1e21_V_per_m2": -0.4, "asymmetry": 0.06, "isotope": "25Mg", "quadrupole_coupling_size_MHz": 1.94, "highest_NQR_line_MHz": 0.582}, "Co": {"Vzz_1e21_V_per_m2": -1.91, "asymmetry": 0.4, "isotope": "59Co", "quadrupole_coupling_size_MHz": 19.3, "highest_NQR_line_MHz": 4.08}, "Ga": {"Vzz_1e21_V_per_m2": -0.96, "asymmetry": 0.97, "Vzz_axis": "along a", "isotope": "69Ga", "quadrupole_coupling_size_MHz": 3.96, "highest_NQR_line_MHz": 2.27}}}, "ground_state": {"method": "r²SCAN", "program": "dft", "energy_above_hull_meV_per_atom": 83, "magnetic_order": "antiferromagnetic", "kind_of_order_is_decided_in_this_method": false}, "notes_on_the_results": {"notes": ["At Ga, a coarser mesh of k-points changes the gradient by 25%.", "By Löwdin's projections, Ga's p orbital along the axis of Vzz holds 1.24 electrons, and the two across it 1.19 each on average. These counts move charge from anions to cations, so they compare only between sites with like neighbours, and to about 0.03 electron. In our tests an imbalance of under 0.2 electron followed the gradient poorly.", "At Mg1, Mg2, Mg3, Mg4, Mg5, Mg6, Mg7 and Co, a coarser mesh of k-points may change the gradient by up to a quarter, or by 0.04 × 10²¹ V/m² where it is small.", "Where the asymmetry is near 1, Vzz's sign and axis say little.", "The remaining notes are on the crystal's structure and ground state.", "The magnetic order is undecided, since the lowest states are too close to rank with confidence."]}, "run_times": {"this_property": ["r²SCAN single point with electric field gradients, 2 runs (32 atoms, spin-polarised): 98 s (90 k-points) and 3.4 min (160 k-points) on 16 vCPUs (Intel Xeon).", "r²SCAN single point (32 atoms, 320 k-points, spin-polarised): 12 min on 16 vCPUs (Intel Xeon).", "Together these used 4.5 vCPU-hours."]}}